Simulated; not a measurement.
{"formula": "RbLi2TeCl", "space_group": "I4mm", "property": "effective masses", "method": {"name": "r²SCAN+rVV10 without spin–orbit coupling or phonons, as the bare bands' conductivity masses, averaged over each edge's carriers at 300 K", "program": "The DFT code and BoltzTraP2 26.3.1", "known_error": "In our tests against HSE06 with spin–orbit coupling, r²SCAN's mean masses were 8% off for the electrons of 12 semiconductors and 13% off for the holes of nine, which were mostly too light."}, "notes": ["A carrier's mass is the harmonic mean over directions.", "The distance to the next band is the least at one k-point, among the states within 0.1 eV of the edge.", "Spin–orbit coupling on its heavy atoms can change the masses markedly.", "Values are capped at 50 mₑ. A heavier mass is only rough, and the interpolation's noise can make it far too light.", "Coordinates of k are in the reciprocal axes of the conventional cell.", "The remaining notes are on the crystal's structure and ground state.", "The gap in r²SCAN+rVV10 is typically 20 to 30% too narrow, by our tests."], "structure": {"cell": {"a": 4.45, "c": 13.688}, "sites": [["Rb", "2a", 0, 0, 0], ["Li", "4b", 0, 0.5, 0.2484], ["Te", "2a", 0, 0, 0.6412], ["Cl", "2a", 0, 0, 0.3423]], "relaxed_in": "r²SCAN+rVV10", "starting_structure": "a calculated one from the Alexandria database"}, "values": {"electron_mass_mₑ": 0.46, "electron_masses_by_direction_mₑ": {"in the ab plane": 0.47, "along c": 0.44}, "electron_density_of_states_mass_mₑ": 0.44, "effective_density_of_conduction_states_at_300_K_per_cm3": 7.4e+18, "conduction_bottom_at": "Γ", "distance_to_the_next_conduction_band_eV": 1.55, "hole_mass_mₑ": 1.1, "hole_masses_by_direction_mₑ": {"in the ab plane": 0.74, "along c": "over 50"}, "hole_density_of_states_mass_mₑ": 6.6, "effective_density_of_valence_states_at_300_K_per_cm3": 4.2e+20, "valence_top_at": "near k = (0.55, 0, 0)", "distance_to_the_next_valence_band_eV": 0.49}, "ground_state": {"method": "r²SCAN+rVV10", "program": "dft", "energy_above_hull_meV_per_atom": 68, "magnetic_order": "none"}, "notes_on_the_results": {"notes": ["Holes, whose edge lies at a point near k = (0.55, 0, 0): 0.74 mₑ in the ab plane and 58 along c, with a harmonic mean of 1.10. Their density-of-states mass, with all bands and valleys, is 6.57 mₑ. At the edge's own wavevector, the next band lies 0.74 eV lower. Among the states within 0.1 eV of the edge, that vertical distance falls to about 0.49 eV."]}, "run_times": {"this_property": ["r²SCAN+rVV10 single point with band energies, 4 runs (5 atoms, 75 k-points): from 6 s (bands at 1 k-point) to 13 s (bands at 85 k-points) on 4 vCPUs (Intel Xeon), summing to 42 s.", "r²SCAN+rVV10 single point with band energies, 3 runs (5 atoms, 75 k-points): from 7 s (bands at 248 k-points) to 11 s (bands at 320 k-points) on 16 vCPUs (Intel Xeon), summing to 27 s.", "BoltzTraP2, band interpolation and Boltzmann transport (5 atoms, 3 bands, 528 irreducible k-points): 18 s on 4 vCPUs (AMD EPYC).", "Together these used 11 vCPU-minutes."]}}